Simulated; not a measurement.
{"formula": "Nb2Mn3Pt", "space_group": "R-3m", "property": "altermagnetism and spin splitting", "method": {"name": "r²SCAN", "program": "dft", "known_error": "Its classing of a given order agreed with a second analysis for all 137 antiferromagnets in our tests, so it is as sure as the calculated order and structure."}, "notes": ["The values leave out spin–orbit coupling.", "The remaining notes are on the crystal's structure and ground state.", "A non-collinear magnetic order, of which none was calculated, may be lower.", "r²SCAN can give a metal moments that are too large, or that the real one lacks, and can choose the wrong order.", "r²SCAN's large moments on Mn made several metals' volumes over 5% too large in our tests."], "caution": "The crystal's structure or ground state is in some doubt; see the notes after the results.", "values": {"is_altermagnet": false, "largest_spin_moment_within_a_sphere_μB": 3.27}, "structure": {"cell": {"a": 5.04, "c": 12.527}, "sites": [["Nb", "6c", 0, 0, 0.3763], ["Mn", "9d", 0.5, 0, 0.5], ["Pt", "3a", 0, 0, 0]], "relaxed_in": "r²SCAN", "starting_structure": "a calculated one from the Alexandria database"}, "ground_state": {"method": "r²SCAN", "program": "dft", "energy_above_hull_meV_per_atom": 63, "magnetic_order": "antiferromagnetic"}, "notes_on_the_results": {"notes": ["In the calculated order, spins are opposed in 2/3 of the Mn–Mn pairs at 2.52 Å. The real crystal's pattern can be another.", "It isn't an altermagnet, since a translation takes one spin's atoms to the other's, which makes the two spins' bands the same at every k-point. None of the orders that were searched is one.", "The remaining notes are on the crystal's structure and ground state.", "In its magnetic order, a distortion strains the crystal by up to 0.5% and shifts atoms by up to 0.07 Å, which is averaged out in the structure that is given."]}}